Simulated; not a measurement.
{"formula": "Cr(PO4)F", "space_group": "C2/c", "property": "magnetocrystalline anisotropy and orbital moments", "method": {"name": "r²SCAN with spin–orbit coupling, in the projected form, by second variation, without the spins' canting", "program": "dft", "known_error": "Our tests hardly cover such a crystal, and so don't give its error. r²SCAN has no unique form for spins that can tilt. On 60 random magnets with small cells, in the DFT code but with older PAW data and coarser k-meshes, the spin–orbit part in its multicollinear form, which we trust less, differed from the projected form's by a median of 21%, and had the other sign for 6."}, "notes": ["The anisotropy is for 0 K, and includes the dipolar energy. We haven't tested the orbital moments against measurements.", "An element's sites are numbered as they come in the structure.", "The remaining notes are on the crystal's structure and ground state.", "r²SCAN+U can choose the wrong magnetic order, or give one to a crystal that really has none."], "caution": "Some of these results are doubtful; see the notes after them.", "values": {"anisotropy_constant_MJ_per_m3": 0.033, "anisotropy_energy_meV_per_magnetic_atom": 0.017, "easy_axis": "b", "hard_axis": "[0.30 0 1]", "direction_is_clear_of_the_known_error": false, "spin_magnetisation_T": 0.29, "orbital_moments_μB": {"spins along b": {"Cr": -0.037, "O1": 0.002}, "spins along [1 0 0.19]": {"Cr": -0.034, "O1": -0.001}}}, "structure": {"cell": {"a": 6.629, "b": 7.761, "c": 7.128, "beta": 117.02}, "sites": [["Cr", "4a", 0, 0, 0], ["P", "4e", 0, 0.3295, 0.25], ["O", "8f", 0.083, 0.2177, 0.1201], ["O", "8f", 0.1928, 0.4434, 0.4022], ["F", "4e", 0, 0.9121, 0.25]], "relaxed_in": "r²SCAN+U (U = 1 eV on Cr)", "starting_structure": "a calculated one from the Alexandria database"}, "ground_state": {"method": "r²SCAN+U", "program": "dft", "energy_above_hull_meV_per_atom": 45, "magnetic_order": "ferromagnetic"}, "notes_on_the_results": {"notes": ["These values may be far off, even in sign, since it is an insulator whose Cr has 2 of one spin's d orbitals, and none of the other's, over 80% full.", "Spin–orbit coupling is added to the collinear state by second variation. In r²SCAN the spin moments within atomic spheres are Cr 1.73, O1 −0.03, O2 −0.03, F 0.04 μB. This calculation leaves out the U, so its moments and gap differ from the ground state's. Without spin–orbit coupling, and on a rough k-mesh, the gap is about 0.2 eV.", "The easiest direction comes out as b. Spins along [1 0 0.19] cost 0.0170 meV per magnetic atom more, and along [0.30 0 1], the hardest, 0.2161. The barrier between the first two is K = 0.033 MJ/m³, to within about 0.001 from the k-points and their smearing. K is less than semilocal functionals usually miss by in an insulator, so which direction is easier isn't settled.", "In meV per magnetic atom, the energy along [1 0 0.19] less that along b is made of +0.0162 from spin–orbit coupling in second variation and +0.0008 from the dipolar fields between the atoms (without a sample's shape). Half the change in each element's spin–orbit energy is Cr +0.0111, P −0.0001, O +0.0066, F −0.0014. That splits what two elements cause together equally between them, and would add up to the first part if second order were exact.", "Orbital moments are means over a site's atoms, projected on orthogonalised (Löwdin) atomic orbitals, in second variation, and positive where parallel to the atom's spin.", "The anisotropy field 2|K|/M would be 0.294 T and the hardness 0.72, but no field, magnetic hardness or energy product is given as a value, since K's sign isn't settled.", "The dipolar part is summed over the spin density of the run without spin–orbit coupling. It leaves out each atom's field on itself, taking an atom to be all the points that lie nearest to it. With touching spheres as the atoms, it would be +0.0002 meV per magnetic atom, in place of +0.0008.", "In its projected form, r²SCAN sees the spin density only along the direction that is being tested, so a tilt of the spins away from that direction has no exchange field. Symmetry lets the spins cant when they lie along some of these directions. The projected form leaves out the energy of that canting, which can exceed the whole anisotropy, and reverse its sign. Second variation in the multicollinear form, which includes canting but can also give an ion a false anisotropy, above all one of spin ½, would make the whole energy along [1 0 0.19] less that along b +0.0102 meV per magnetic atom, in place of +0.0170.", "The finest k-mesh has 768 points, with a smearing of 0.05 eV. The directions are compared by their free energies at that smearing. The PAW data and the cutoff, of 627 eV, are the defaults of the DFT code.", "The remaining notes are on the crystal's structure and ground state.", "In our tests on oxides of tetravalent or pentavalent Cr, so narrow a gap in r²SCAN with a U was typically a quarter of HSE06's. So it may be several times too narrow, though the only one that we could set against measurement was too wide."]}, "run_times": {"this_property": ["r²SCAN single point (14 atoms, 96 k-points, spin-polarised): 31 s on 4 vCPUs (Intel Xeon).", "NumPy and SciPy, dipolar sum over the spin density: 13 s on 4 vCPUs (Intel Xeon).", "r²SCAN single point with force-theorem magnetic anisotropy, continued from the converged state, 2 runs (14 atoms, 96 k-points, 768-point k-mesh for the non-self-consistent bands, spin-polarised): 4.5 min each on 4 vCPUs (Intel Xeon).", "Together these used 39 vCPU-minutes."]}}